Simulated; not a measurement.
{"formula": "KTl2In3Cl6", "space_group": "C2/m", "property": "spin–orbit splittings at the band edges", "method": {"name": "r²SCAN with spin–orbit coupling", "program": "dft", "known_error": "In our tests on 11 semiconductors with no atom heavier than tellurium, r²SCAN's split-off energies were typically 5% under the measured ones (in Carrier and Wei, arXiv:cond-mat/0403409), while its gaps are usually too narrow, and its spin splittings have had only one test against measurement (Sakano et al., arXiv:1205.3005)."}, "notes": ["The bands, and so the gap, were made self-consistent with spin–orbit coupling, with no atom moved.", "The crystal has an inversion, which with time reversal keeps every level twofold, so no band's spins are split.", "Coordinates of k are in the reciprocal axes of the conventional cell.", "The remaining notes are on the crystal's structure and ground state.", "Without spin–orbit coupling, the gap in r²SCAN+rVV10 of a halide of Tl or Pb is typically about 10% too narrow.", "With spin–orbit coupling a gap in r²SCAN+rVV10 is usually too narrow, so it needn't be nearer the real one than the gap without."], "values": {"r²SCAN_gap_without_the_coupling_eV": 2.39, "r²SCAN_gap_with_the_coupling_eV": 2.27, "valence_top_at": "zone-boundary point k = (0, 1, 0)", "conduction_bottom_at": "zone-boundary point k = (0.5, 0.5, −0.5)", "valence_spin_splitting_meV": 0, "valence_spin_splitting_coefficient_α_eV_Å": 0, "conduction_spin_splitting_meV": 0, "conduction_spin_splitting_coefficient_α_eV_Å": 0}, "structure": {"cell": {"a": 7.784, "b": 13.283, "c": 7.741, "beta": 108.87}, "sites": [["K", "2a", 0, 0, 0], ["Tl", "4g", 0, 0.3348, 0], ["In", "2d", 0, 0.5, 0.5], ["In", "4h", 0, 0.1687, 0.5], ["Cl", "4i", 0.2326, 0, 0.7386], ["Cl", "8j", 0.2399, 0.1617, 0.2409]], "relaxed_in": "r²SCAN+rVV10", "starting_structure": "a calculated one from the Alexandria database"}, "ground_state": {"method": "r²SCAN+rVV10", "program": "dft", "energy_above_hull_meV_per_atom": 85, "magnetic_order": "none"}, "notes_on_the_results": {"notes": ["Without the coupling, neither edge is a threefold level that lies clear of the other bands, so no split-off energy is given."]}, "run_times": {"this_property": ["r²SCAN single point, 2 runs (12 atoms): 10 s (3×3×3 k-mesh) and 18 s (96 k-points) on 4 vCPUs (Intel Xeon).", "r²SCAN single point with band energies, 2 runs (12 atoms, 3×3×3 k-mesh): 5 s (bands at 42 k-points) and 10 s (bands at 72 k-points) on 16 vCPUs.", "r²SCAN+SOC single point with band energies (12 atoms, 3×3×3 k-mesh, with a search for the band edges over many further k-points): 30 s on 16 vCPUs (Intel Xeon).", "Together these used 14 vCPU-minutes."]}}